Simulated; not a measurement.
{"formula": "Ca(AsF6)2", "space_group": "P-4m2", "property": "Seebeck coefficient against doping and temperature", "of": {"carriers": "holes"}, "method": {"name": "Boltzmann equation at a constant relaxation time, on HSE06's bands with spin–orbit coupling, as our own script fitted them to its levels and r²SCAN's", "program": "The DFT code and BoltzTraP2 26.3.1", "known_error": "In our only tests with gaps over 1 eV in r²SCAN, on three oxides and TiCoSb, whose gaps reach 2.2 eV, it fell short of all 14 measured coefficients, typically by a third."}, "notes": ["BoltzTraP2 interpolated the bands from 47 k-points that symmetry leaves distinct, and misses further points near the edges by about 1 meV.", "Each mass is that of one parabolic band with as many holes and the same conductivity or Seebeck coefficient.", "The values without an axis are for grains of all orientations side by side.", "While one sign of carrier conducts, the coefficient depends on how the relaxation time changes with energy, and not on its length. The second set of values has scattering in proportion to the density of states, which in doped crystals missed measurements by more, nearly always falling short, and sometimes had the wrong sign.", "Doping only moves the Fermi level in the static crystal's bands, which is crude at 10²¹ per cm³. Phonon drag and polarons are left out, and whether the crystal can be so doped or so heated isn't calculated.", "The remaining notes are on the crystal's structure and ground state.", "The gap of a halide in r²SCAN+rVV10 is typically 25 to 35% too narrow, by our tests."], "caution": "Some of these results are doubtful; see the notes after them.", "structure": {"cell": {"a": 5.281, "c": 7.47}, "sites": [["Ca", "1a", 0, 0, 0], ["As", "2g", 0, 0.5, 0.2522], ["F", "2g", 0, 0.5, 0.0123], ["F", "2g", 0, 0.5, 0.4778], ["F", "8l", 0.2269, 0.2619, 0.2347]], "relaxed_in": "r²SCAN+rVV10", "starting_structure": "a calculated one from the Materials Project"}, "values": {"net_doping_per_cm3": [1e+18, 1e+19, 1e+20, 1e+21], "seebeck_coefficient_microvolt_per_K": {"300 K": [775, 577, 379, 187], "600 K": [845, 647, 448, 252], "900 K": [884, 685, 487, 289]}, "seebeck_coefficient_with_scattering_by_density_of_states_microvolt_per_K": {"300 K": [695, 497, 304, 136], "600 K": [798, 600, 402, 210], "900 K": [849, 651, 453, 257]}, "seebeck_coefficient_by_axis_microvolt_per_K": {"a": {"300 K": [784, 586, 390, 204], "600 K": [870, 671, 473, 277], "900 K": [905, 707, 508, 310]}, "c": {"300 K": [767, 569, 371, 173], "600 K": [816, 618, 419, 220], "900 K": [851, 653, 454, 256]}}, "conductivity_over_relaxation_time_1e18_per_ohm_m_s": {"300 K": [0.005, 0.05, 0.5, 4.7], "600 K": [0.0037, 0.037, 0.36, 3.5], "900 K": [0.0028, 0.028, 0.28, 2.7]}, "conductivity_over_relaxation_time_by_axis_1e18_per_ohm_m_s": {"a": {"300 K": [0.0035, 0.035, 0.35, 3.3], "600 K": [0.003, 0.03, 0.3, 2.9], "900 K": [0.0025, 0.025, 0.25, 2.5]}, "c": {"300 K": [0.0081, 0.081, 0.81, 7.6], "600 K": [0.005, 0.05, 0.5, 4.6], "900 K": [0.0033, 0.033, 0.33, 3.1]}}, "fermi_level_below_the_valence_band_top_eV": {"300 K": [-0.16, -0.1, -0.04, 0.03], "600 K": [-0.39, -0.28, -0.16, -0.03], "900 K": [-0.65, -0.47, -0.29, -0.1]}, "conductivity_mass_in_electron_masses": {"300 K": [5.6, 5.6, 5.6, 5.9], "600 K": [7.7, 7.7, 7.7, 8.1], "900 K": [10, 10, 10, 10]}, "seebeck_mass_in_electron_masses": {"300 K": [8.9, 8.9, 8.9, 8.6], "600 K": [7.6, 7.6, 7.6, 7.4], "900 K": [6.8, 6.8, 6.8, 6.7]}, "highest_power_factor_over_relaxation_time_1e10_W_per_m_K2_s": {"300 K": 17, "600 K": 22, "900 K": 23}, "doping_at_that_power_factor_per_cm3": {"300 K": 1e+21, "600 K": 1e+21, "900 K": 1e+21}, "seebeck_coefficient_at_that_power_factor_microvolt_per_K": {"300 K": 187, "600 K": 252, "900 K": 289}, "gap_of_these_bands_eV": 8.0}, "ground_state": {"method": "r²SCAN+rVV10", "program": "dft", "energy_above_hull_meV_per_atom": 42, "magnetic_order": "none"}, "notes_on_the_results": {"notes": ["The holes are so heavy that they may hop rather than move in bands, which the calculation assumes.", "The bands are r²SCAN's, corrected by a fit to HSE06's own levels at 40 k-points. Near the edges the fit misses a point that is left out of it by about 2 meV, on average.", "The bands have a gap of 8.00 eV, against a gap of 6.40 eV in r²SCAN with spin–orbit coupling.", "Within 0.3 eV of their top, the valence bands have maxima at M (one valley), at Γ (one valley, 0.04 eV lower), at Γ (one valley, shared by 2 bands, 0.10 eV lower) and at M (one valley, 0.11 eV lower). Valleys with a barrier of under 15 meV between them count as one.", "The highest power factor is sought among the dopings of 10¹⁷ to 10²¹ per cm³ that give the coefficient the carriers' own sign, and leave the Fermi level within 0.5 eV of the gap. At 300, 600 and 900 K it is still rising at one of those limits.", "The remaining notes are on the crystal's structure and ground state.", "The crystal lies 42 meV per atom above another structure of this formula, one built by analogy with a form of MnAs₂F₁₂, in space group I-42d."]}, "run_times": {"this_property": ["r²SCAN single point, 2 runs (15 atoms): 9 s (75 k-points) and 12 s (245 k-points) on 4 vCPUs (AMD EPYC).", "r²SCAN single point with band energies, 2 runs (15 atoms, 75 k-points): 10 s (bands at 6 k-points) and 12 s (bands at 40 k-points) on 4 vCPUs (AMD EPYC).", "r²SCAN+SOC single point with band energies, 3 runs (15 atoms, 75 k-points): from 12 s (bands at 10 k-points) to 19 s (bands at 49 k-points) on 16 vCPUs (AMD EPYC), summing to 47 s.", "Gaussian-process model of a hybrid's correction to the bands, 3 runs: 1 s each on 4 vCPUs (AMD EPYC), summing to 3 s.", "HSE06+SOC single point with band energies, 3 runs (15 atoms, 32 k-points, light settings): from 1.9 min (bands at 9 k-points) to 2.5 min (bands at 12 k-points) on 16 vCPUs (AMD EPYC), summing to 6.5 min.", "BoltzTraP2, band interpolation and Boltzmann transport (15 atoms, 34 bands, 47 irreducible k-points): 10 s on 4 vCPUs (AMD EPYC).", "BoltzTraP2, band interpolation and search for valleys (15 atoms, 34 bands, 47 irreducible k-points): 3 s on 4 vCPUs (AMD EPYC).", "Together these used 2.0 vCPU-hours."]}}